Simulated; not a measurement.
{"formula": "TiPd2Zn3", "space_group": "P4mm", "property": "magnetic moments under pressure", "method": {"name": "r²SCAN, from cells of slightly less and more volume with the shape and atoms relaxed, at 0 K", "program": "dft", "known_error": "In our tests of r²SCAN on three strongly magnetic metals, the net moment's fall with pressure was within 12% of the measured one in two of them, but three times too small in YFe₂, and in 29 crystals whose d ln m/d ln V was 1 or more, another meta-GGA found no magnetic order in half, and typically differed by a factor of two in the rest."}, "notes": ["The remaining notes are on the crystal's structure and ground state.", "r²SCAN can give a metal moments that are too large, or that the real one lacks, and can choose the wrong order."], "caution": "Some of these results are doubtful; see the notes after them.", "values": {"log_moment_slope_with_log_volume": 1.19, "hydrostatic_bulk_modulus_GPa": 138}, "structure": {"cell": {"a": 3.18, "c": 8.608}, "sites": [["Ti", "1a", 0, 0, 0], ["Pd", "1a", 0, 0, 0.3402], ["Pd", "1b", 0.5, 0.5, 0.8338], ["Zn", "1a", 0, 0, 0.6645], ["Zn", "1b", 0.5, 0.5, 0.1801], ["Zn", "1b", 0.5, 0.5, 0.5008]], "relaxed_in": "r²SCAN", "starting_structure": "a calculated one from the Open Quantum Materials Database"}, "ground_state": {"method": "r²SCAN", "program": "dft", "energy_above_hull_meV_per_atom": 73, "magnetic_order": "antiferromagnetic", "kind_of_order_is_decided_in_this_method": false}, "notes_on_the_results": {"notes": ["With 2% less and more volume (steps of 0.02 in ln V), and the shape and atoms relaxed, in the same magnetic order, the pressure changes by +2.90 and −2.62 GPa, which is a bulk modulus of 138 GPa. Each 1% of volume changes a by 0.34% and c by 0.31%.", "The integral of the spin density's size, which is 0.14 μB per atom, changes by −2.43% when squeezed and by +2.33% when stretched, so d ln m/d ln V is 1.19.", "In this method a strain lowers the structure's energy, so it is mechanically unstable, and these results are for it with its symmetry kept.", "The remaining notes are on the crystal's structure and ground state.", "The magnetic order is undecided, since the lowest states are too close to rank with confidence."]}, "run_times": {"this_property": ["r²SCAN relaxation in a fixed cell, 7 runs (12 atoms, 484 k-points, spin-polarised): from 33 s (2 steps) to 2.0 min (4 steps) on 16 vCPUs, summing to 7.4 min."]}}